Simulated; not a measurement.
{"formula": "NbFeSb", "space_group": "F-43m", "property": "the thermal expansion, the Grüneisen parameter, and the volume and bulk modulus when warm", "method": {"name": "quasi-harmonic phonons, starting from the crystal as relaxed in r²SCAN", "program": "The DFT code; the learned potential PET-OMAD; the learned potential PET-MAD; the learned potential PET-OMat", "settings": {"functional": "PBEsol", "axes": false}, "run_in": "PBEsol", "by_quantity": ["bulk modulus: PBEsol, Reuss's bound at 300 K, on the crystal relaxed again in that", "Grüneisen parameter, linear thermal expansion: PBEsol, quasi-harmonic to first order, at 300 K, on the crystal relaxed again in that", "heat capacity: PBEsol, quasi-harmonic to first order, at constant pressure, with the electrons' part, if any, at 300 K, on the crystal relaxed again in that", "mean linear thermal expansion: PBEsol, quasi-harmonic to first order, on the crystal relaxed again in that"], "in_general": "Phonons at a few wavevectors are calculated with the crystal pulled and pushed, after relaxing it in the chosen functional. Grüneisen's relation gives the expansion, at the volume of 0 K. Further anharmonicity and magnetic disorder are left out. For 50 simple crystals at 300 K, PBEsol and r²SCAN were typically 5–10% off measurement, and one time in ten a quarter off (Adachi, 2009; Corruccini and Gniewek, 1961; others). The DFT code gives the forces and stresses. Our own scripts take the compliance and the phonons by finite differences, and sum over the modes. Learned potentials, on structures that they relaxed, usually guide the choice of wavevectors and swelling.", "caveats": ["Learned potentials only chose its wavevectors and screened its stability.", "This first-order formula was chosen here over the full quasi-harmonic one because it matched measured expansions better, and this crystal may have been among those compared."]}, "caution": "Some of these results are doubtful; see the notes after them.", "structure": {"cell": {"a": 5.925}, "sites": [["Nb", "4a", 0, 0, 0], ["Fe", "4c", 0.25, 0.25, 0.25], ["Sb", "4b", 0.5, 0.5, 0.5]], "relaxed_in": "r²SCAN", "starting_structure": "a calculated one from the Materials Project"}, "values": {"mean_linear_thermal_expansion_at_300_K_by_PBEsol_in_10⁻⁶/K": 6.7, "mean_linear_thermal_expansion_from_300_to_1000_K_by_PBEsol_in_10⁻⁶/K": 7.1, "mean_Grüneisen_parameter_at_300_K_by_PBEsol": 1.63, "thermal_pressure_coefficient_at_300_K_by_PBEsol_in_MPa/K": 3.63, "Reuss_bulk_modulus_at_300_K_by_PBEsol_in_GPa": "178.3 (and 183.3 at 0 K without vibrations)", "heat_capacity_at_constant_pressure_at_300_K_by_PBEsol_in_J/(K·mol_of_atoms)": 23.1, "volume_at_300_K_with_vibrations_by_PBEsol_in_Å³_per_atom": "17.14 (and 17.02 without them)", "mean_linear_thermal_expansion_at_300_K_in_the_full_quasi-harmonic_approximation_by_PBEsol_in_10⁻⁶/K": 6.9, "share_of_the_positive_part_of_the_expansion_at_300_K_that_modes_with_a_negative_Grüneisen_parameter_cancel_by_PBEsol_in_%": 0}, "notes_on_the_results": {"notes": ["Thermal expansion, quasi-harmonic to first order, in the DFT code with PBEsol, after relaxing the crystal again in that method, to 17.02 Å³ per atom. The calculation is without spin, as the crystal had no moments in r²SCAN. The phonons are frozen waves at 2 special wavevectors, in supercells of up to 12 atoms, with the crystal pulled and pushed by up to 0.8%. The wavevectors were chosen by the learned potentials PET-OMAD and PET-MAD, which give 7.3 and 7.3 × 10⁻⁶/K for the mean coefficient, on structures that the potentials relaxed and DFT didn't. In our tests such a set typically missed a denser one's mean coefficient by 1%, and one time in ten by 4%.", "At 300 K the mean linear coefficient is 6.7 × 10⁻⁶/K. The mean coefficient is 3.7 at 100 K, 6.0 at 200 K, 7.0 at 400 K, 7.1 at 500 K, 7.2 at 700 K, 7.3 at 1000 K and 7.3 at 1300 K, and averages 7.1 from 300 to 1000 K. The modes and the stiffness are kept as at 0 K, so a real crystal's coefficient usually rises further when hot.", "At 300 K the coefficient is the mean Grüneisen parameter, 1.63, times the heat capacity, 2.22 J/(K cm³), over three times the bulk modulus, 181.0 GPa by Reuss's bound, all at the volume that zero-point motion gives at 0 K. The first two multiply to the thermal pressure coefficient, by which the pressure rises at fixed volume: 3.63 MPa/K. The full quasi-harmonic approximation, which lets the crystal soften as it swells and here, as a simplification, takes each frequency as a straight line in the strain, gives 6.9 × 10⁻⁶/K, and in insulators tends to overshoot.", "The lowest third of the modes, at 120 cm⁻¹ on average and with 59% of their kinetic energy on Sb, have a Grüneisen parameter of 1.50, and add 2.2 × 10⁻⁶/K to the mean coefficient. For the middle third (216 cm⁻¹, 59% on Nb) those are 1.63 and 2.2, and for the highest (282 cm⁻¹, 77% on Fe) 1.80 and 2.3. In our test, a finer set of wavevectors typically moved such a parameter by under 0.1, but by up to 0.4, and a frequency by up to 6%. No mode at these wavevectors has a negative Grüneisen parameter.", "Zero-point motion changes the static crystal's volume by +0.33%, and warming to 300 K by a further +0.39%, which makes 17.14 Å³ per atom. That takes the bulk modulus from the static crystal's 183.3 GPa to 178.3. The heat capacity at 300 K is 22.8 J/(K·mol of atoms) at constant volume, and 23.1 at constant pressure.", "The calculated modes' frequencies follow, in cm⁻¹ at the volume of 0 K, with each one's Grüneisen parameter under an even pressure in brackets. At q = (1/4, 1/4, 1/4), which stands for 25.0% of the zone: 2 × 83 (1.22), 130 (1.70), 2 × 204 (1.83), 212 (1.74), 2 × 266 (1.94), 339 (1.40). At q = (3/4, 1/4, 1/4), which stands for 75.0% of the zone: 118 (1.61), 123 (1.39), 138 (1.61), 208 (1.28), 219 (1.64), 228 (1.79), 256 (2.19), 267 (1.76), 314 (1.46). Here q is in the reciprocal axes of the conventional cell.", "In DFT the crystal is stable at the wavevectors that were calculated, near the volume that zero-point motion gives it, and hasn't been tested elsewhere. It is stable throughout the zone in the learned potentials PET-OMAD, PET-MAD and PET-OMat, on structures that the potentials relaxed and DFT didn't. Left out are defects, melting and other changes of phase, and any anharmonicity beyond the modes' shift with strain."], "on_the_method": {"caveats": ["The wavevectors were chosen by the learned potentials PET-OMAD and PET-MAD, which give 7.3 and 7.3 × 10⁻⁶/K for the mean coefficient, on structures that the potentials relaxed and DFT didn't. In our tests such a set typically missed a denser one's mean coefficient by 1%, and one time in ten by 4%.", "For the middle third (216 cm⁻¹, 59% on Nb) those are 1.63 and 2.2, and for the highest (282 cm⁻¹, 77% on Fe) 1.80 and 2.3. In our test, a finer set of wavevectors typically moved such a parameter by under 0.1, but by up to 0.4, and a frequency by up to 6%."]}}, "run_times": {"this_calculation": ["PBEsol single point, 9 runs (3 atoms): from 3 s to 6 s (both of those: 1,024 k-points) on 4 vCPUs, summing to 41 s.", "PBEsol single point, 18 runs (12 atoms): from 13 s (280 k-points) to 71 s (300 k-points) on 16 vCPUs, summing to 6.3 min.", "PBEsol relaxation (3 atoms, 7×7×7 k-mesh, 5 steps): 4 s on 4 vCPUs (AMD EPYC).", "The learned potential PET-OMAD, relaxation, and quasi-harmonic phonons in supercells (3-atom unit cell): 38 s on 4 vCPUs (AMD EPYC).", "The learned potential PET-MAD, relaxation, and quasi-harmonic phonons in supercells (3-atom unit cell): 42 s on 4 vCPUs (AMD EPYC).", "The learned potential PET-OMat, relaxation, and quasi-harmonic phonons in supercells (3-atom unit cell): 37 s on 4 vCPUs (AMD EPYC).", "Together these used 1.9 vCPU-hours."]}}